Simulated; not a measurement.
{"formula": "La3MnAlS7", "space_group": "P6_3", "property": "lattice thermal conductivity", "of": {"temperature_K": 300}, "method": {"name": "the phonons' Boltzmann equation with three-phonon, four-phonon and isotope scattering but none by spins, and wave-like tunnelling between branches, on forces from r²SCAN", "program": "The DFT code, phono3py 4.13 and FourPhonon 1.3, with our own scripts for the force constants", "known_error": "In our test of r²SCAN near 300 K on 44 crystals that are bonded in three dimensions, it lay typically 13% above single crystals' measured values and 50% above polycrystals', and one in ten was off by a factor of 2. None of those was a metal or a magnet, or held hydrogen."}, "notes": ["The crystal is taken as perfectly ordered, and any mixing of its elements on one kind of site, as in a solid solution, would usually lower the conductivity, and greatly if their masses differ widely.", "The conductivity is a mean over directions, for the perfect lattice as it is at 0 K, whether or not that survives to this temperature.", "The force constants were fitted to the forces in 58 randomly displaced supercells, with Born charges found by perturbation theory with PBEsol+U, on the crystal as relaxed in that, with a U of 3.9 eV on Mn.", "The forces are those of the antiferromagnetic state that was calculated, at 0 K. Heat that the spins carry is left out, and so is their scattering of phonons. That scattering would lower the lattice's part, above all where the spins are disordered. In our test at 300 K, MnF₂, MnO and MnTe, and NiO and Fe₂O₃ with a U, came out at 0.7 to 1.4 times their measured conductivities, but Cr₂O₃ at 3.4 times.", "The strongest bonds set the cubic forces' share, which says little of a loosely held atom.", "The carriers' medians are weighted by the heat that each mode carries, and that of the free path needn't be the product of the other two. These medians follow whichever modes still carry the heat, so more scattering can raise them.", "Branches are counted from the lowest at each wavevector.", "The phonons' mesh has 275 wavevectors, and a listed mode's share of the heat is that of all its equivalent wavevectors together. The modes nearest Γ also stand for the longer waves that the mesh misses, so their shares, and those of the lowest frequencies, depend on the mesh.", "Tunnelling between branches is in the conductivity, and is left out of the shares of the heat and of the medians.", "The grains' walls are taken to scatter every phonon. The values by axis within one grain have the bulk crystal's tunnelling.", "An element's sites are numbered in the order in which the structure lists them.", "The heat capacity and the diffusivity too are the vibrations' alone.", "Wavevectors q are in the reciprocal axes of the conventional cell.", "The remaining notes are on the crystal's structure and ground state.", "r²SCAN can choose the wrong magnetic order, or give one to a crystal that really has none."], "caution": "The crystal's structure or ground state is in some doubt; see the notes after the results.", "values": {"conductivity_W_per_m_K": 1.8, "conductivity_by_axis_W_per_m_K": {"a": 1.6, "b": 1.6, "c": 2.2}, "isotopically_pure_conductivity_W_per_m_K": 1.8, "conductivity_in_100_nm_grains_W_per_m_K": 1.2, "conductivity_by_axis_within_one_100_nm_grain_W_per_m_K": {"a": 1.1, "b": 1.1, "c": 1.6}, "frequency_below_which_heat_is_carried_in_100_nm_grains_cm-1": {"50%": 42, "90%": 133}, "percent_of_heat_by_the_lowest_three_branches_in_100_nm_grains": 70, "lattice_thermal_diffusivity_mm2_per_s": 1.1, "isochoric_heat_capacity_MJ_per_m3_K": 1.64, "heat_carriers": {"median_free_path_nm": 57, "median_speed_km_per_s": 2.5, "median_lifetime_ps": 15, "percent_of_heat_capacity_that_carries_half_the_heat": 0.34}, "frequency_below_which_heat_is_carried_cm-1": {"50%": 37, "90%": 90}, "percent_of_heat_by_frequency_cm-1": {"0 to 40": 57, "40 to 60": 25, "60 to 80": 7, "80 to 100": 2, "100 to 120": 2, "120 to 140": 2, "140 to 160": 1, "over 160": 5}, "percent_of_heat_by_branch": {"1": 28, "2": 25, "3": 28, "4": 2, "5": 2, "6": 1, "7 to 72": 14}, "modes_that_carry_the_most_heat": [{"branch": 3, "at": "q = (1/5, 0, 1/11)", "equivalent_wavevectors": 12, "frequency_cm-1": 44, "speed_km_per_s": 4.4, "lifetime_ps": 15, "percent_of_heat": 9.8}, {"branch": 3, "at": "q = (1/5, 0, 0)", "equivalent_wavevectors": 6, "frequency_cm-1": 37, "speed_km_per_s": 4.4, "lifetime_ps": 20, "percent_of_heat": 7.8}, {"branch": 1, "at": "q = (1/5, 0, 1/11)", "equivalent_wavevectors": 12, "frequency_cm-1": 21, "speed_km_per_s": 2.4, "lifetime_ps": 33, "percent_of_heat": 6.4}, {"branch": 2, "at": "q = (1/5, 0, 1/11)", "equivalent_wavevectors": 12, "frequency_cm-1": 25, "speed_km_per_s": 2.6, "lifetime_ps": 26, "percent_of_heat": 6.2}, {"branch": 3, "at": "q = (0, 0, 1/11)", "equivalent_wavevectors": 2, "frequency_cm-1": 21, "speed_km_per_s": 4.3, "lifetime_ps": 72, "percent_of_heat": 5.9}, {"branch": 1, "at": "q = (1/5, 0, 0)", "equivalent_wavevectors": 6, "frequency_cm-1": 21, "speed_km_per_s": 2.6, "lifetime_ps": 40, "percent_of_heat": 5.9}, {"branch": 2, "at": "q = (1/5, 0, 0)", "equivalent_wavevectors": 6, "frequency_cm-1": 22, "speed_km_per_s": 2.8, "lifetime_ps": 28, "percent_of_heat": 4.6}, {"branch": 1, "at": "q = (1/5, 0, 2/11)", "equivalent_wavevectors": 12, "frequency_cm-1": 29, "speed_km_per_s": 2.3, "lifetime_ps": 21, "percent_of_heat": 3.0}], "heat_capacity_weighted_anharmonic_linewidth_percent_of_frequency": 2.4, "cubic_forces_at_classical_thermal_displacements_percent_of_harmonic": 18, "four_phonon_percent_of_heat_carrying_phonons_scattering": 5, "tunnelling_percent_of_conductivity": 14}, "structure": {"cell": {"a": 10.261, "c": 6.064}, "sites": [["La", "6c", 0.1377, 0.3749, 0], ["Mn", "2a", 0, 0, 0.2813], ["Al", "2b", "1/3", "2/3", 0.4198], ["S", "2b", "1/3", "2/3", 0.7851], ["S", "6c", 0.0869, 0.2331, 0.5393], ["S", "6c", 0.1033, 0.5843, 0.2739]], "relaxed_in": "r²SCAN", "starting_structure": "a calculated one from the Materials Project"}, "ground_state": {"method": "r²SCAN", "program": "dft", "energy_above_hull_meV_per_atom": 0, "magnetic_order": "antiferromagnetic"}, "notes_on_the_results": {"notes": ["The conductivity would be 5% higher without four-phonon scattering, and unchanged in the relaxation-time approximation.", "Our own correction for the longest sound waves, which phono3py's mesh samples poorly, gives 16% of the conductivity.", "Tunnelling isn't calculated again for the mean values without four-phonon scattering, with one isotope of each element and in grains, but is held at 0.25 W/(m K).", "By the fitted force constants, the lowest optical mode at Γ is 53 cm⁻¹, moving the atoms mostly perpendicular to c, with 77% of its kinetic energy on La and 19% on S (14% on S2); and the lowest mode of the waves that double the cell, at M, is 43 cm⁻¹, moving the atoms mostly perpendicular to c, with 77% of its kinetic energy on La and 20% on S.", "A separate calculation of its harmonic spectrum, by frozen waves, found no imaginary mode at its own wavevectors.", "The remaining notes are on the crystal's structure and ground state.", "Without a U, the gap in r²SCAN of a compound with moments on an open d shell can be several times too narrow."]}, "run_times": {"this_property": ["Drawing of randomly displaced supercells: 2 s on 4 vCPUs (Intel Xeon).", "r²SCAN single point, 62 runs (spin-polarised): from 23 s (72 atoms, 4 k-points) to 4.0 min (120 atoms, 12 k-points) on 16 vCPUs (AMD EPYC), summing to 57 min.", "PBEsol+U single point (24 atoms, 36 k-points, spin-polarised): 33 s on 4 vCPUs (AMD EPYC).", "PBEsol+U single point (24 atoms, 112 k-points, spin-polarised): 28 s on 16 vCPUs (AMD EPYC).", "PBEsol+U relaxation (24 atoms, 36 k-points, spin-polarised, 6 steps): 31 s on 16 vCPUs (AMD EPYC).", "PBEsol+U single point with band energies, 3 runs (24 atoms, 112 k-points, spin-polarised): from 43 s (bands at 33 k-points) to 1.8 min (bands at 31 k-points) on 16 vCPUs, summing to 3.6 min.", "PBEsol+U DFPT permittivity and Born charges with their ground state (24 atoms, 45 k-points, 288-point k-mesh for the field's response in a reduced basis, spin-polarised): 20 min on 32 vCPUs (Intel Xeon).", "phono3py and FourPhonon, phonon Boltzmann transport with three-phonon scattering and randomly sampled four-phonon processes, after a fit of force constants to given forces (24 atoms, 275 three-phonon q-points): 3.7 min on 16 vCPUs (AMD EPYC).", "Together these used 28 vCPU-hours."]}}